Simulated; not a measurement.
{"material": "amorphous Si₂₆As₂₁Se₅₃", "family": "selector and phase-change alloys", "design": {"base": "Se", "second": "Si", "second_percent": 26, "third": "As", "third_percent": 21, "fourth": null, "fourth_percent": 0}, "nominal_atomic_percent": {"As": 21.0, "Se": 53.0, "Si": 26.0}, "method": "One cell of this glass, which learned potentials quenched from the melt and DFT then relaxed. One cell's values scatter about the glass's. The melts were cooled under a load, which was chosen to bring six trial glasses near their measured densities. So fast a quench leaves more disorder than a real glass has, and the composition may really crystallise or unmix. VASP then calculated the cells in r²SCAN+rVV10 at one k-point, without spin. A cell counts as relaxed if no force is over 0.15 eV/Å. A learned potential proposes how the ions follow a strain or a field, and directions in which it slides are pinned. That can leave one cell's modulus a fifth too high. The moduli are Voigt's averages, an upper bound. Neighbours are counted within 0.4 Å of the sum of their covalent radii but not across four-membered rings, and their means are over the atoms. The mean bond length averages each kind of bond's median. The formation energy is from the elements' crystals and molecules, whose runs had their own cutoff and k-meshes, with no correction. The electrons' responses are plain r²SCAN's. The spectrum is of independent electrons on a finer mesh, with the empty bands raised by HSE06's shift. Tauc's line is fitted where α is 100,000 to 400,000 per cm. The index is at 1550 nm, from that spectrum alone. The index leaves out the defects' absorption, below the Tauc gap or under 0.25 eV in r²SCAN. A nearly gapless cell's index can be a fifth from the others'.", "check_against_measurements": {"summary": "Against measurements on chalcogenide films and glasses, this method's mean error, and its root-mean-square error in a change, were: density 3% low and 4% (32 cases, and 1 with no value); Young's modulus 14% low and 20% (32 cases); index 7% high and 11% (18 cases); dielectric constant κ 4% high and 24% (8 cases, and 2 with no value); Tauc gap 22% low and 29% (27 cases). Over amorphous materials of all sorts, they were 1% high and 2% for 50 bond lengths, and 1% high and 13% for 53 coordination numbers. Between like materials the Tauc gap did no better than predicting no change. There were too few cases to judge dielectric constant κ. No formation energy or thermal conductivity was compared.", "properties": {"density": {"bar": "met", "least_change_taken_as_resolved": "10%"}, "Young's modulus": {"bar": "missed, with an error in a change of 20%, against a bar of 13% and 44% for predicting no change", "least_change_taken_as_resolved": "22%"}, "refractive index": {"bar": "missed, with an error in a change of 11%, against a bar of 3.5% and 22% for predicting no change", "least_change_taken_as_resolved": "13%"}, "mean bond length": {"bar": "missed, with an error in a change of 2.7% among films, against a bar of 2% and 22% for predicting no change", "least_change_taken_as_resolved": "4%"}, "mean coordination number": {"bar": "missed, with an error in a change of 13% (15% among films), against a bar of 10% and 69% for predicting no change", "least_change_taken_as_resolved": "17%"}}, "failed": {"Tauc gap, between like materials": "an error in a change of 29%, against a bar of 9% and 24% for predicting no change"}}, "atoms_in_the_cell": {"As": 22, "Se": 55, "Si": 27}, "density_g_per_cm3": 3.488, "youngs_modulus_gpa": 12.819, "mean_coordination": 2.731, "mean_bond_length_angstrom": 2.344, "formation_energy_ev_per_atom": -0.232, "static_dielectric_constant": 6.864, "refractive_index": 2.358, "tauc_gap_ev": 2.007, "bulk_modulus_gpa": 11.946, "shear_modulus_gpa": 4.852, "electronic_dielectric_constant": 5.396, "hse06_gap_between_levels_at_gamma_ev": 1.255, "failures": [], "structure_from_the_learned_potential": {"cubic_cell_side_angstrom": 14.684, "positions_angstrom": {"As": [[7.608, 2.108, 4.379], [13.179, 7.475, 0.195], [0.392, 7.164, 1.738], [14.016, 7.919, 3.806], [12.006, 13.567, 9.288], [5.388, 14.428, 2.749], [10.811, 6.35, 5.184], [5.096, 8.259, 4.203], [10.728, 4.488, 14.435], [14.463, 11.489, 2.672], [12.833, 11.724, 10.758], [8.929, 3.282, 13.17], [10.798, 8.786, 5.68], [12.632, 9.861, 3.158], [8.866, 7.116, 3.157], [12.091, 9.62, 0.739], [5.595, 1.039, 8.55], [7.9, 0.373, 7.983], [2.819, 14.323, 14.282], [8.702, 3.09, 2.326], [13.281, 13.6, 2.949], [1.53, 0.214, 1.607]], "Se": [[0.409, 8.367, 7.494], [2.631, 13.545, 4.971], [3.058, 3.434, 8.696], [6.066, 12.696, 14.15], [12.038, 0.453, 6.152], [13.944, 11.204, 0.242], [8.713, 14.418, 0.306], [14.467, 3.131, 10.029], [13.463, 11.479, 6.308], [0.242, 3.725, 6.361], [5.246, 12.039, 3.043], [7.343, 5.063, 13.626], [2.596, 11.956, 0.186], [5.135, 12.213, 8.059], [14.323, 2.879, 3.133], [3.556, 7.147, 13.375], [4.895, 0.202, 10.704], [2.943, 3.237, 12.266], [5.823, 1.916, 14.45], [2.585, 10.331, 5.632], [12.334, 6.26, 3.342], [8.492, 14.539, 4.301], [12.395, 0.209, 14.463], [12.465, 7.549, 10.083], [7.224, 5.737, 6.007], [8.927, 9.249, 4.239], [4.173, 11.291, 11.334], [9.876, 7.821, 12.573], [0.992, 0.33, 8.022], [12.314, 5.847, 6.991], [2.349, 5.964, 4.089], [14.515, 8.125, 12.985], [9.506, 8.308, 7.686], [5.728, 5.096, 2.47], [5.404, 9.345, 0.631], [1.44, 11.661, 8.946], [4.996, 5.257, 6.76], [10.987, 12.836, 2.689], [8.754, 8.024, 0.943], [9.502, 2.922, 5.685], [2.69, 4.034, 1.032], [7.453, 2.424, 9.129], [7.659, 12.313, 10.991], [12.186, 4.81, 12.572], [1.635, 6.327, 10.577], [10.229, 12.188, 8.415], [10.541, 0.181, 10.693], [3.979, 8.682, 8.792], [3.272, 2.477, 4.258], [11.162, 11.677, 12.537], [14.42, 2.937, 14.201], [9.716, 5.324, 9.752], [1.747, 9.147, 1.53], [10.895, 1.948, 2.545], [14.349, 13.217, 11.983]], "Si": [[11.027, 6.319, 11.326], [12.799, 12.828, 13.576], [8.07, 1.947, 0.291], [1.549, 4.264, 13.753], [10.351, 1.046, 4.764], [8.917, 13.642, 9.621], [9.176, 6.327, 14.149], [3.616, 10.9, 9.163], [5.07, 14.534, 0.391], [3.785, 6.867, 5.637], [2.651, 8.437, 6.957], [1.057, 2.276, 4.822], [3.175, 0.366, 3.336], [0.99, 2.591, 8.179], [1.416, 6.472, 12.853], [4.726, 11.501, 0.878], [3.551, 7.968, 0.815], [6.7, 6.556, 3.939], [10.708, 14.601, 1.298], [5.537, 12.766, 10.255], [1.022, 2.496, 1.357], [13.596, 13.615, 5.3], [0.885, 0.102, 5.744], [0.803, 10.582, 7.039], [10.964, 6.799, 8.53], [4.061, 6.68, 2.731], [1.826, 4.071, 10.491]]}}, "structure_relaxed_by_dft": {"cubic_cell_side_angstrom": 14.757, "positions_angstrom": {"As": [[7.891, 2.585, 4.371], [13.137, 7.498, 0.174], [0.299, 7.227, 1.694], [13.955, 7.837, 3.804], [12.198, 13.237, 9.32], [5.42, 14.596, 2.807], [10.765, 6.424, 5.13], [5.156, 8.33, 4.18], [10.65, 4.531, 14.551], [14.443, 11.438, 2.828], [13.155, 11.474, 10.859], [8.83, 3.289, 13.345], [10.716, 8.86, 5.627], [12.595, 9.838, 3.198], [8.835, 7.071, 3.06], [12.102, 9.709, 0.757], [5.983, 0.907, 8.715], [8.047, 14.535, 7.88], [2.79, 14.533, 14.426], [8.561, 3.7, 2.316], [13.325, 13.608, 2.906], [1.517, 0.396, 1.675]], "Se": [[0.447, 8.453, 7.42], [2.528, 13.635, 4.904], [3.139, 3.31, 8.939], [6.049, 12.875, 14.253], [11.915, 0.222, 6.246], [13.988, 11.229, 0.319], [8.737, 0.092, 0.431], [14.564, 3.025, 10.151], [13.63, 11.547, 6.191], [0.375, 3.791, 6.576], [5.23, 12.197, 3.048], [7.316, 5.211, 13.421], [2.538, 12.146, 0.201], [4.999, 12.39, 8.205], [14.551, 3.232, 3.33], [3.472, 7.323, 13.445], [5.626, 0.149, 10.996], [2.829, 3.224, 12.51], [5.749, 2.017, 14.573], [2.696, 10.488, 5.726], [12.202, 6.291, 3.196], [8.602, 0.184, 4.209], [12.363, 0.107, 14.384], [12.471, 7.562, 10.053], [7.195, 5.614, 5.858], [8.848, 9.248, 4.149], [4.098, 11.428, 11.469], [9.951, 7.852, 12.597], [1.034, 0.286, 8.018], [12.374, 5.977, 6.874], [2.288, 6.147, 4.139], [14.478, 8.132, 13.023], [9.439, 8.192, 7.603], [5.572, 5.221, 2.322], [5.313, 9.508, 0.651], [1.354, 11.708, 9.028], [4.985, 5.33, 6.73], [11.035, 12.847, 2.598], [8.652, 8.049, 0.885], [9.96, 3.102, 5.618], [2.699, 4.197, 1.086], [8.089, 1.992, 8.777], [7.717, 11.812, 10.877], [12.119, 4.811, 12.616], [1.624, 6.274, 10.673], [10.455, 11.759, 8.524], [10.663, 14.472, 10.706], [3.96, 8.796, 8.904], [3.364, 2.498, 4.445], [11.461, 11.364, 12.603], [14.358, 3.193, 14.52], [9.762, 5.321, 9.706], [1.617, 9.246, 1.545], [11.593, 1.723, 2.608], [14.478, 13.136, 12.081]], "Si": [[11.039, 6.32, 11.322], [12.874, 12.806, 13.645], [7.983, 2.301, 0.595], [1.47, 4.377, 13.933], [10.578, 1.168, 4.61], [9.058, 13.207, 9.643], [9.132, 6.372, 14.133], [3.544, 11.007, 9.303], [5.067, 14.723, 0.454], [3.825, 6.989, 5.627], [2.722, 8.554, 6.995], [1.13, 2.399, 4.96], [3.195, 0.461, 3.385], [1.067, 2.533, 8.33], [1.368, 6.535, 12.938], [4.671, 11.684, 0.888], [3.458, 8.132, 0.825], [6.65, 6.533, 3.825], [10.797, 0.003, 1.362], [5.666, 12.72, 10.392], [1.014, 2.697, 1.493], [13.596, 13.756, 5.284], [0.833, 0.167, 5.736], [0.843, 10.681, 7.047], [10.997, 6.8, 8.478], [3.976, 6.834, 2.715], [1.822, 4.005, 10.652]]}}, "run_times": ["melt and quench on a learned NEP in LAMMPS, and an anneal on PET-MAD-S 1.6, 6 runs (96 to 104 atoms): 1,227 to 1,507 s each on 4 vCPUs (AMD EPYC).", "r²SCAN+rVV10 relaxation in VASP, 6 runs (96 to 104 atoms): 753 to 5,058 s each on 16 vCPUs (AMD EPYC, Intel Xeon).", "r²SCAN response to a field in VASP, 4 runs (96 to 104 atoms): 2,125 to 3,595 s each on 16 vCPUs (AMD EPYC, Intel Xeon).", "r²SCAN+rVV10 force constants in VASP, 4 runs (96 to 104 atoms): 484 to 953 s each on 16 vCPUs (AMD EPYC).", "r²SCAN+rVV10 elastic constants in VASP, 5 runs (96 to 104 atoms): 740 to 1,701 s each on 16 vCPUs (AMD EPYC).", "HSE06 levels in VASP, 4 runs (96 to 104 atoms): 147 to 1,321 s each on 16 vCPUs (AMD EPYC, Intel Xeon).", "r²SCAN optical spectrum in VASP, 4 runs (96 to 104 atoms): 555 to 861 s each on 16 vCPUs (AMD EPYC).", "r²SCAN+rVV10 elastic constants in VASP, with no result: 1,174 s on 16 vCPUs (AMD EPYC)."]}